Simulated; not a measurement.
{"formula": "ZnAs2O4", "space_group": "P2_1/c", "property": "Bader charges", "method": {"name": "r²SCAN+rVV10, with Bader's analysis of the density", "program": "our DFT code", "known_error": "In our tests on over 100 crystals, our DFT code's and VASP's mean charges of an element differed by 0.01 e in the median, and by about 0.3 e at most, in perchlorates, where our DFT code's match a calculation with all the electrons."}, "notes": ["A Bader charge is not an oxidation state: in a salt it's usually smaller, and in an alloy it also counts how the atoms share the space.", "Our own script averages the atoms' charges, and gives any maximum of the density on a bond between two like atoms of a non-metal or metalloid to those atoms.", "The remaining notes are on the crystal's structure and ground state.", "The gap in r²SCAN+rVV10 is typically 20 to 30% too narrow, by our tests."], "structure": {"cell": {"a": 4.531, "b": 4.989, "c": 17.469, "beta": 91.07}, "sites": [["Zn", "4e", 0.2452, 0.0122, 0.2487], ["As", "4e", 0.0094, 0.7267, 0.0906], ["As", "4e", 0.4926, 0.7175, 0.9068], ["O", "4e", 0.0093, 0.2346, 0.8091], ["O", "4e", 0.1097, 0.6204, 0.9117], ["O", "4e", 0.3915, 0.6295, 0.0836], ["O", "4e", 0.496, 0.2372, 0.6936]], "relaxed_in": "r²SCAN+rVV10", "starting_structure": "a measured one from the Crystallography Open Database"}, "values": {"mean_charges_e": {"Zn": 1.37, "As": 1.81, "O": -1.25}, "mean_basin_volumes_Å3": {"Zn": 10.9, "As": 16.0, "O": 14.0}}, "ground_state": {"method": "r²SCAN+rVV10", "program": "our DFT code", "energy_above_hull_meV_per_atom": 0, "magnetic_order": "none"}, "notes_on_the_results": {"notes": ["The remaining notes are on the crystal's structure and ground state.", "An estimate puts this formula's other structure higher. It rests on a stored DFT result in our DFT code's r²SCAN+D4, shifted by a fit to the scale of our DFT code's r²SCAN+rVV10. Only the shift depends on a structure that a learned potential relaxed."]}, "run_times": {"this_property": ["Our DFT code, r²SCAN+rVV10 single point with Bader charges (28 atoms, 96 k-points): 26 s on 16 vCPUs (AMD EPYC)."]}}